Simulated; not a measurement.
{"formula": "FrTaTeO6", "space_group": "P312", "property": "electric field gradients and quadrupole couplings", "method": {"name": "r²SCAN", "program": "dft", "known_error": "In our tests on 74 crystals, 83 quadrupole couplings of various elements lay typically 10% from the measured ones, and within 25% four times in five, though small ones can be far off."}, "notes": ["The gradients are for atoms at rest. Vzz is the tensor's principal value of largest size. A coupling is the size of eQVzz/h, for the isotope's tabulated quadrupole moment Q (Stone, IAEA, INDC(NDS)-0833, 2021).", "Spin–orbit coupling is left out, which can move the gradients at and beside Ta and Te. In our tests it moved some heavy elements' by next to nothing, and Bi's in Bi₂Se₃ by over half.", "We haven't compared a gradient at Fr with measurement, so the known error doesn't cover it.", "The remaining notes are on the crystal's structure and ground state.", "Nearly all the compounds of Fr from which the hull is built are copies of like elements' compounds, so a missing competing phase is likelier than usual.", "The gap in r²SCAN is typically 20 to 30% too narrow, by our tests."], "values": {"sites": {"Fr": {"Vzz_1e21_V_per_m2": -28.9, "asymmetry": 0.0}, "Ta": {"Vzz_1e21_V_per_m2": 10.5, "asymmetry": 0.0, "isotope": "181Ta", "quadrupole_coupling_size_MHz": 805, "highest_NQR_line_MHz": 172}, "Te": {"Vzz_1e21_V_per_m2": -0.36, "asymmetry": 0.0}, "O": {"Vzz_1e21_V_per_m2": 9.39, "asymmetry": 0.14, "Vzz_axis": "at 14° to its shortest bond (to Te)", "isotope": "17O", "quadrupole_coupling_size_MHz": 5.81, "highest_NQR_line_MHz": 1.74}}}, "structure": {"cell": {"a": 5.319, "c": 6.915}, "sites": [["Fr", "1a", 0, 0, 0], ["Ta", "1d", "1/3", "2/3", 0.5], ["Te", "1f", "2/3", "1/3", 0.5], ["O", "6l", 0.4008, 0.0085, 0.6591]], "relaxed_in": "r²SCAN", "starting_structure": "a guess, made by putting other elements into another crystal's structure, with its cell estimated from like compounds, by learned potentials and a fit to DFT's volumes"}, "ground_state": {"method": "r²SCAN", "program": "dft", "energy_above_hull_meV_per_atom": 24, "magnetic_order": "none"}, "notes_on_the_results": {"notes": ["Among the atoms of O, Vzz lies along 6 different directions.", "By Löwdin's projections, O's p orbital along the axis of Vzz holds 1.51 electrons, and the two across it 1.75 each on average. These counts move charge from anions to cations, so they compare only between sites with like neighbours, and to about 0.03 electron. In our tests such counts followed large changes of a gradient, but not always those of about 10%."]}, "run_times": {"this_property": ["r²SCAN single point with electric field gradients (9 atoms, 294 k-points): 8 s on 4 vCPUs (AMD EPYC).", "r²SCAN single point (9 atoms, 294 k-points): 12 s on 4 vCPUs (AMD EPYC).", "Together these used 80 vCPU-seconds."]}}